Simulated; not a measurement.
{"formula": "BaCaCrF7", "space_group": "P2_1/c", "property": "relaxed structure and formation energy", "method": {"name": "r²SCAN+U (U = 1 eV on Cr)", "program": "dft", "known_error": "On oxides and halides with a U in our tests, it missed measured formation enthalpies by 0.03 eV per atom and volumes by 1% on average. Its competing phases and elements may have used any of our builds. Put on one zero, their energies agreed within 0.13 meV per atom in nine of ten, but about one magnetic run in fifty ended in another state."}, "notes": ["The hull is built from a list of measured and predicted phases of these elements, in the same method. Most of those were relaxed by a learned potential and then loosely by DFT, which in a few left the potential's cell as it was.", "The energies of the metals with a U, and of O₂, F₂ and Cl₂, each have a shift that is fitted to measured formation enthalpies.", "In our tests on fluorides of Cr and Co, the method favoured the metal's higher valence by about 0.2 eV per metal atom, which bears on the energy above the hull.", "A label such as F1 counts that element's sites, in the structure's order.", "The formation energy is relative to bcc Ba, fcc Ca, Cr's fitted energy and F₂'s fitted energy.", "In our tests on five chlorides and bromides, the gap in r²SCAN with a U was up to 1.5 eV too narrow. We have tested no fluoride, whose gap may be several eV too narrow.", "r²SCAN+U can choose the wrong magnetic order, or give one to a crystal that really has none."], "caution": "Some of these results are doubtful; see the notes after them.", "structure": {"cell": {"a": 5.523, "b": 10.86, "c": 9.451, "beta": 91.92}, "sites": [["Ba", "4e", 0.2308, 0.1527, 0.4804], ["Ca", "4e", 0.2163, 0.5767, 0.3615], ["Cr", "4e", 0.3087, 0.6545, 0.6995], ["F", "4e", 0.0268, 0.7325, 0.7745], ["F", "4e", 0.1079, 0.5257, 0.1443], ["F", "4e", 0.1474, -0.0179, 0.1093], ["F", "4e", 0.2288, 0.7383, 0.5273], ["F", "4e", 0.4078, 0.1041, 0.8986], ["F", "4e", 0.3995, 0.5572, 0.8589], ["F", "4e", 0.4983, 0.7091, 0.2724]], "relaxed_in": "r²SCAN+U (U = 1 eV on Cr)", "before_relaxation": {"source": "a calculated one from the Materials Project", "space_group": "P2_1/c", "cell": {"a": 5.782, "b": 10.481, "c": 10.069, "beta": 92.35}, "sites": [["Ba", "4e", 0.2399, 0.1664, 0.4965], ["Ca", "4e", 0.2001, 0.5957, 0.3181], ["Cr", "4e", 0.3108, 0.6199, 0.689], ["F", "4e", 0.0307, 0.7016, 0.757], ["F", "4e", 0.1051, 0.5419, 0.1152], ["F", "4e", 0.1599, 0.0381, 0.1306], ["F", "4e", 0.2247, 0.7003, 0.5182], ["F", "4e", 0.4008, 0.0729, 0.888], ["F", "4e", 0.4057, 0.5411, 0.8577], ["F", "4e", 0.4855, 0.7281, 0.2489]]}}, "values": {"formation_energy_eV_per_atom": -3.776, "energy_above_hull_meV_per_atom": 32, "band_gap_eV": 4.03, "gap_is_direct": true, "least_direct_gap_eV": 4.03, "density_g_per_cm3": 4.25, "volume_Å3_per_atom": 14.16, "magnetic_order": "ferromagnetic", "kind_of_order_is_decided_in_this_method": false, "net_moment_μB_per_formula_unit": 3.0, "dimensions_of_bonding": 3, "is_polar": false, "nearest_neighbours_Å": {"Cr–F": 1.89, "Ca–F": 2.19, "Ba–F": 2.58}, "neighbours": {"Ba": "11 F at 2.58 to 3.21 Å", "Ca": "7 F at 2.19 to 2.47 Å [1 more F at 3.04 Å]", "Cr": "6 F at 1.89 to 1.93 Å [CrF₆ octahedron, angles 84 to 99°]", "F1 and F7": "1 Cr at 1.93 Å, 1 Ca at 2.30 to 2.45 Å and 2 Ba at 2.89 to 3.12 Å", "F2": "1 Ca at 2.19 Å and 2 Ba at 2.58 and 2.59 Å", "F3": "1 Cr at 1.92 Å and 2 Ca at 2.28 and 2.47 Å", "F4": "1 Cr at 1.90 Å, 1 Ca at 2.35 Å and 2 Ba at 2.80 and 3.21 Å", "F5": "1 Cr at 1.93 Å, 1 Ca at 2.25 Å and 1 Ba at 2.93 Å", "F6": "1 Cr at 1.89 Å and 2 Ba at 2.71 and 2.73 Å"}, "shortest_distances_of_other_pairs_Å": {"Ca–Cr": 3.33, "Ba–Cr": 3.75, "Ca–Ca": 3.97}, "lowest_mixture_of_other_formulas": [{"formula": "BaCrF5", "space_group": "P2_12_12_1", "share_of_atoms": 0.7, "formation_energy_eV_per_atom": -3.615, "structure_is_from": "the Materials Project"}, {"formula": "CaF2", "space_group": "Fm-3m", "share_of_atoms": 0.3, "formation_energy_eV_per_atom": -4.259, "structure_is_from": "the Materials Project"}], "energy_above_that_mixture_meV_per_atom": 32}, "notes_on_the_results": {"notes": ["DFT reaches this structure both by itself and after a learned potential has taken the relaxation's first steps. No distortion of lower symmetry was looked for, except any that an order of spins or orbitals brings, so the crystal may be unstable against one.", "The lowest orders that were compared lie within 1 meV per magnetic atom of each other, so in this method the crystal would order only below about 10 K, if at all, unless other pairs of spins couple more strongly.", "The crystal's relaxation moved far from the starting structure.", "Through its 11 F, Ba shares a face with 1 Cr, edges with 4 Ba, 3 Ca and 2 Cr, and corners with 2 Ba, 3 Ca and 2 Cr. Through its 7 F, Ca shares edges with 3 Ba, 1 Ca and 2 Cr, and corners with 3 Ba and 2 Cr. Through its 6 F, Cr shares a face with 1 Ba, edges with 2 Ba and 2 Ca, and corners with 2 Ba and 2 Ca.", "Another structure of this formula, one from the Materials Project in space group P2/c, lies 31 meV per atom below the crystal. That structure has a formation energy of −3.807 eV per atom and 14.0 Å³ per atom, and is listed with 40 atoms in its primitive cell. On its own mesh of k-points, that structure's gap is 4.3 eV in r²SCAN+U (a full calculation may find another magnetic order, and a gap that differs by about 1 eV). The Materials Project or the COD lists a sample in that space group.", "The magnetic order is undecided, since the lowest states are too close to rank with confidence.", "The gap depends on the order: in r²SCAN+U and on the same k-points, another state, with opposed spins and no net moment, has a gap that is 0.06 eV wider.", "Occupations of the d shells' natural orbitals, out of 1 for each spin, with U = 1 eV on Cr: Cr, majority 0.98 × 2, 0.97, 0.25, 0.24 and minority 0.20, 0.19, 0.09 × 2, 0.08.", "The band gap is direct, at the zone-boundary point k = (0.5, 0, 0). Both edges of the gap belong to the majority spin. The valence bands are as high at a point near k = (0.38, 0, −0.32), to within 0.01 eV. Here k is in the reciprocal axes of the conventional cell."]}, "run_times": {"relaxation_and_ground_state": ["The learned potential PET-OMat, first guess at the structure, which DFT may not use (40 atoms): 9 s on 4 vCPUs (Intel Xeon).", "r²SCAN+U single point, 21 runs (spin-polarised): from 10 s (40 atoms, 20 k-points, light settings) to 90 s (40 atoms, 72 k-points) on 16 vCPUs, summing to 8.9 min.", "r²SCAN+U single point (40 atoms, 20 k-points, light settings): 2.7 min on 4 vCPUs (Intel Xeon).", "r²SCAN+U relaxation, 3 runs (40 atoms, spin-polarised): from 13 s (12 k-points, 2 steps) to 33 s (20 k-points, 6 steps) on 16 vCPUs (AMD EPYC), summing to 73 s.", "r²SCAN+U single point with band energies, 2 runs (40 atoms, 72 k-points, spin-polarised): 41 s (bands at 15 k-points) and 91 s (bands at 75 k-points) on 16 vCPUs (AMD EPYC).", "Together these used 3.5 vCPU-hours."]}}